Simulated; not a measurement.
{"formula": "Mg2Au4Zn", "space_group": "C2/m", "property": "optical response and colour of a metal", "method": {"name": "r²SCAN", "program": "dft", "known_error": "In our tests on 21 metals, its reflectance near 633 nm missed the measured one by 4 percentage points in the median, but by 19 to 28 in copper, TiN and AuAl₂, and in an earlier test by 38 in VN."}, "notes": ["The spectrum is that of independent particles, without local fields or spin–orbit coupling. The free electrons' damping isn't calculated, but taken as 0.1 eV. The transitions between bands are smeared by 0.1 eV, and their lifetimes, which would smooth peaks and dips, are left out.", "A reflectance is a flat surface's at normal incidence, and the colour is that of its mirror reflection in daylight. They and ε are means over polarisations. The film is free-standing and has that mean ε, and the sunlight is AM1.5G. The sphere is far smaller than the wavelength, and a value for a range is a mean over photon energy.", "r²SCAN puts the filled d bands of Au too high, so any transitions from them begin too low, in a true metal by some tenths of an eV.", "The lowest plasmon is taken as the first energy at which ε₁ rises through zero with an ε₂ under 2, or under 5 if that zero is sharp."], "values": {"unscreened_plasma_energy_of_free_electrons_eV": 6.95, "least_unscreened_plasma_energy_over_polarisations_eV": 6.11, "polarisation_of_plasmon_and_onset": "in the direction in which the crystal conducts best", "lowest_plasmon_eV": null, "interband_onset_eV": null, "reflectance_percent": {"450 nm": 70, "550 nm": 72, "633 nm": 79, "650 nm": 80}, "permittivity_at_633_nm": {"ε1": -19, "ε2": 12}, "interband_ε2": {"0.5 eV": 92, "0.75 eV": 53, "1 eV": 33, "1.25 eV": 28, "1.5 eV": 21, "2 eV": 11, "3 eV": 6.2, "5 eV": 3.4}, "plasmonic_quality_−ε1/ε2_at_633_nm": 1.5, "colour_CIELAB": {"L*": 89, "a*": 4, "b*": 3, "C*": 5}, "sunlight_absorbed_by_an_opaque_piece_percent": 21, "daylight_through_a_10_nm_film_percent": 30, "width_of_hyperbolic_range_eV": 0.0, "absorption_of_a_small_sphere_in_water_um2_per_um3": {"400 to 700 nm": 17, "700 to 1350 nm": 2.5}, "mean_interband_ε2_from_800_to_2500_nm": 41}, "structure": {"cell": {"a": 7.517, "b": 4.78, "c": 7.252, "beta": 97.35}, "sites": [["Mg", "4i", 0.2687, 0, 0.7235], ["Au", "4i", 0.1, 0, 0.3599], ["Au", "4i", 0.3645, 0, 0.1194], ["Zn", "2a", 0, 0, 0]], "relaxed_in": "r²SCAN", "starting_structure": "a calculated one from the Alexandria database"}, "ground_state": {"method": "r²SCAN", "program": "dft", "energy_above_hull_meV_per_atom": 85, "magnetic_order": "none"}, "notes_on_the_results": {"notes": ["The free electrons' plasma energy is 6.95 eV (7.6 at 24° from a, 7.0 along b and 6.1 at 31° from c). The plasmon is given for light polarised in the direction in which the crystal conducts best. That polarisation's ε₁ first rises through zero at 7.74 eV, but with an ε₂ of 2.2 that is too damped to count as a plasmon. With such a loss a zero counts only if its width is under a fifth of its energy, and this one's width is 4.65 eV. That polarisation has no plasmon up to 22 eV.", "For light polarised in the direction in which the crystal conducts best, the ε₂ of the transitions between bands is already over 1 at 0.3 eV, the lowest energy that is looked at, so no onset is given.", "The absorption of a small sphere of it in water has no strong, clear peak between 0.5 and 5 eV, but rises to 118 μm² per μm³ by 5 eV. The sphere's plasmon needs ε₁ near −3.5 and a small ε₂.", "From 7.71 eV to 8 eV, the highest that is looked at, ε₁ is negative for one polarisation and positive for another. But to count as hyperbolic it has to be larger in size than ε₂ in both, and no such range is 0.05 eV wide. Within that stretch it comes nearest at 7.87 eV, where ε is −0.14 + 2.3i at 44° from a and 0.13 + 2.2i at 37° from c."]}, "run_times": {"this_property": ["r²SCAN single point with independent-particle optics (7 atoms, 486 k-points, 95 bands, k·p interpolation between the k-points): 4.0 min on 4 vCPUs (Intel Xeon)."]}}